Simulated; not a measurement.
{"material": "Pm-3m YbHg(110) on P6/mmm MgB₂(10-11)", "family": "joints between two conductors", "design": {"substrate": "MgB2", "film": "YbHg", "fit": 1}, "method": "One abrupt interface between two stoichiometric slabs in vacuum, at 0 K, with the film strained to the substrate. Each crystal was relaxed beforehand in r²SCAN+rVV10 in VASP. The learned potential PET-MAD ranked its faces and endings, and with D3 chose the arrangement, and but for a ferromagnet set the film's thinning and inner displacements and each slab's far face, which DFT holds as they are. r²SCAN+rVV10 in our DFT code (PAW, 480 eV, dipole correction) relaxed up to 6 Å on each side of the interface, and the same atoms of each slab alone, for up to three pairs of endings. The values are those of the pair with the highest work of separation less what its two cuts cost in the potential.", "check_against_measurements": {"summary": "The works were compared with published values for 30 pairs. The 6 pairs of solid elements, whose values rest on estimated surface energies, were 0.27 J/m² off (root mean square), but the 24 of a metal on a carbide, nitride or boride, mostly measured as liquid drops and then raised by 28% (the median by which the solid metals' calculated surface energies exceed their liquids' measured surface tensions), were 1.3 J/m² too high on average, and their differences hardly beat predicting none (1.15 against 1.26 J/m²). The work functions of 41 faces, nearly all of elements, were 0.31 eV off, and 0.11 eV too low on average. Works between other compounds, and the distance, are unchecked. About a fifth of the library was added after this comparison: most of its magnets, ordered alloys and semimetals, every crystal of over 24 atoms, and those with Pr, Nd or a noble gas.", "properties": {"work of separation": {"bar": "missed, with an error in a change of 1.18 J/m², against a bar of 0.45 and 1.44 for predicting no change", "least_change_taken_as_resolved": "1.45 J/m²"}, "contact potential": {"bar": "missed, with an error in a change of 0.41 eV, against a bar of 0.30 and 0.82 for predicting no change", "least_change_taken_as_resolved": "0.45 eV"}}}, "warnings": ["Nothing tests whether the two crystals would react, or whether this interface could be grown. Other faces, endings or oxygen contents can give very different values."], "substrate": {"formula": "MgB2", "space_group": "P6/mmm", "lattice_lengths_A": [3.068, 3.068, 3.491], "face": "(10-11)", "cells_in_the_ending": 1, "outer_planes_before_relaxing": "B, Mg at 0.4 Å, B at 0.7 Å, B at 2.1 Å", "bare_work_function_eV": 3.6}, "film": {"formula": "YbHg", "space_group": "Pm-3m", "lattice_lengths_A": [3.637, 3.637, 3.637], "face": "(110)", "cells_in_the_ending": 1, "outer_planes_before_relaxing": "YbHg, YbHg at 2.6 Å", "bare_work_function_eV": 3.44}, "fit": "3 cells of YbHg(110) on 4 of MgB₂(10-11), with [1-11] along [1-210], in 53.8 Å² and 102 atoms; the film is strained by −1.5% and −2.6% in the plane and +1.6% along its normal", "values": {"work_of_separation_J_per_m2": 1.95, "shortest_distance_across_A": 2.51, "contact_potential_eV": -0.16}, "standard_errors": {}, "definitions": {"work_of_separation_J_per_m2": "The energy to part the interface into two relaxed slabs, with the film still strained.", "shortest_distance_across_A": "The shortest distance between an atom of the substrate and one of the film.", "contact_potential_eV": "The film's work function less the substrate's, on the bare faces that join."}, "search": ["the learned potential PET-MAD, with D3's dispersion, relaxed 32 placings, and has a work of separation of 1.95 J/m² for this one", "MgB₂ ends, before relaxing and in one cell of its face, in B, Mg at 0.4 Å, B at 0.7 Å, B at 2.1 Å", "YbHg ends, before relaxing and in one cell of its face, in YbHg, YbHg at 2.6 Å", "the potential has no spin, and was given Ca in place of Yb"], "other_endings": [], "bonding": "shortest distance across 2.51 Å (Hg–B, the film's atom first); contacts within 1.17 times their covalent radii and 0.7 Å of both atoms' shortest: Hg–B 1.9 per nm² at 2.51 Å, Yb–B 13.0 per nm² at 2.58–2.95 Å, Hg–Mg 7.4 per nm² at 2.90–3.16 Å, Yb–Mg 9.3 per nm² at 3.04–3.30 Å", "structure": {"cell_A": [[-6.135, 0.0, 0.0], [0.0, -8.774, 0.0], [0.0, 0.0, 38.4]], "symbols": "B Mg B B Mg B B Mg B B Mg B B Mg B B Mg B B Mg B B Mg B B Mg B B Mg B B Mg B B Mg B B Mg B B Mg B B Mg B B Mg B B Mg B B Mg B B Mg B B Mg B B Mg B B Mg B B Mg B B Mg B Yb Hg Yb Hg Yb Hg Yb Hg Yb Hg Yb Hg Yb Hg Yb Hg Yb Hg Yb Hg Yb Hg Yb Hg Yb Hg Yb Hg Yb Hg", "substrate_atoms": 72, "positions_from_the_learned_potential_A": [[-4.6, -1.58, 7.04], [-3.07, -3.57, 7.17], [-3.07, -1.13, 7.38], [-3.07, -0.05, 8.95], [-4.6, -2.03, 9.39], [-3.07, -3.97, 9.63], [-3.07, -2.91, 11.06], [-3.07, -0.43, 11.43], [-4.6, -2.36, 11.76], [-4.6, -1.29, 13.17], [-3.07, -3.22, 13.51], [-3.07, -0.75, 13.86], [-4.59, -4.05, 15.25], [-4.59, -1.61, 15.58], [-3.06, -3.54, 15.95], [-3.04, -2.49, 17.45], [-4.62, -4.4, 17.6], [-4.59, -2.04, 18.01], [-1.53, -1.58, 7.04], [-0.0, -3.57, 7.17], [-6.13, -1.13, 7.38], [-6.13, -0.05, 8.95], [-1.54, -2.03, 9.39], [-0.0, -3.97, 9.63], [-6.13, -2.91, 11.06], [-0.0, -0.43, 11.43], [-1.53, -2.36, 11.76], [-1.53, -1.29, 13.17], [-0.0, -3.21, 13.51], [-6.13, -0.75, 13.86], [-1.53, -4.05, 15.25], [-1.54, -1.62, 15.59], [-6.13, -3.53, 15.94], [-6.13, -2.45, 17.39], [-1.5, -4.4, 17.62], [-1.51, -1.99, 18.06], [-3.07, -5.97, 7.04], [-1.54, -7.95, 7.17], [-1.53, -5.52, 7.38], [-1.53, -4.44, 8.95], [-3.07, -6.42, 9.39], [-1.53, -8.36, 9.63], [-1.53, -7.29, 11.06], [-1.54, -4.82, 11.43], [-3.07, -6.75, 11.76], [-3.07, -5.68, 13.17], [-1.54, -7.61, 13.5], [-1.53, -5.14, 13.86], [-3.07, -8.45, 15.27], [-3.08, -6.0, 15.57], [-1.54, -7.95, 15.94], [-1.56, -6.86, 17.35], [-3.06, -0.02, 17.68], [-3.07, -6.35, 17.99], [-6.13, -5.97, 7.04], [-4.61, -7.95, 7.17], [-4.6, -5.52, 7.38], [-4.6, -4.44, 8.95], [-0.0, -6.42, 9.39], [-4.6, -8.36, 9.63], [-4.6, -7.29, 11.06], [-4.6, -4.82, 11.43], [-6.14, -6.75, 11.76], [-0.0, -5.68, 13.17], [-4.6, -7.61, 13.51], [-4.6, -5.14, 13.85], [-0.0, -8.45, 15.26], [-0.0, -6.01, 15.56], [-4.6, -7.92, 15.96], [-4.62, -6.83, 17.48], [-6.1, -0.03, 17.61], [-0.05, -6.42, 17.97], [-5.05, -6.18, 31.36], [-1.99, -6.18, 30.93], [-0.96, -4.72, 28.34], [-6.07, -7.64, 28.64], [-5.05, -6.18, 25.7], [-1.99, -6.18, 25.7], [-0.9, -4.71, 22.76], [-6.06, -7.62, 23.06], [-4.76, -6.26, 20.22], [-1.71, -6.05, 20.05], [-0.96, -0.33, 31.36], [-4.03, -0.33, 30.93], [-3.01, -7.64, 28.34], [-1.98, -1.79, 28.64], [-0.96, -0.33, 25.7], [-4.03, -0.33, 25.7], [-3.01, -7.62, 22.98], [-2.07, -1.82, 23.1], [-1.17, -0.27, 20.48], [-4.29, -0.46, 20.26], [-3.01, -3.25, 31.36], [-6.08, -3.25, 30.93], [-5.05, -1.79, 28.34], [-4.03, -4.71, 28.64], [-3.01, -3.25, 25.7], [-6.08, -3.25, 25.7], [-5.12, -1.8, 22.97], [-3.97, -4.69, 23.11], [-3.02, -3.16, 20.19], [-6.08, -3.18, 20.01]], "relaxed_positions_A": [[-4.6, -1.58, 7.04], [-3.07, -3.57, 7.17], [-3.07, -1.13, 7.38], [-3.07, -0.05, 8.95], [-4.6, -2.03, 9.39], [-3.07, -3.97, 9.63], [-3.07, -2.91, 11.06], [-3.07, -0.43, 11.43], [-4.6, -2.36, 11.76], [-4.6, -1.29, 13.17], [-3.07, -3.22, 13.52], [-3.07, -0.75, 13.89], [-4.59, -4.07, 15.3], [-4.59, -1.62, 15.62], [-3.06, -3.56, 16.0], [-3.04, -2.5, 17.51], [-4.6, -4.41, 17.68], [-4.58, -2.07, 18.06], [-1.53, -1.58, 7.04], [-0.0, -3.57, 7.17], [-6.13, -1.13, 7.38], [-6.13, -0.05, 8.95], [-1.54, -2.03, 9.39], [-0.0, -3.97, 9.63], [-6.13, -2.91, 11.06], [-0.0, -0.43, 11.43], [-1.53, -2.36, 11.76], [-1.53, -1.29, 13.17], [0.0, -3.21, 13.53], [-6.13, -0.76, 13.89], [-1.53, -4.06, 15.31], [-1.54, -1.62, 15.64], [-6.13, -3.57, 16.0], [-6.12, -2.47, 17.48], [-1.5, -4.42, 17.72], [-1.5, -1.98, 18.14], [-3.07, -5.97, 7.04], [-1.54, -7.95, 7.17], [-1.53, -5.52, 7.38], [-1.53, -4.44, 8.95], [-3.07, -6.42, 9.39], [-1.53, -8.36, 9.63], [-1.53, -7.29, 11.06], [-1.54, -4.82, 11.43], [-3.07, -6.75, 11.76], [-3.07, -5.68, 13.17], [-1.53, -7.61, 13.52], [-1.53, -5.14, 13.88], [-3.07, -8.46, 15.31], [-3.07, -6.01, 15.62], [-1.54, -7.96, 15.98], [-1.56, -6.89, 17.44], [-3.05, -0.06, 17.78], [-3.07, -6.4, 18.07], [-6.13, -5.97, 7.04], [-4.61, -7.95, 7.17], [-4.6, -5.52, 7.38], [-4.6, -4.44, 8.95], [-0.0, -6.42, 9.39], [-4.6, -8.36, 9.63], [-4.6, -7.29, 11.06], [-4.6, -4.82, 11.43], [-6.14, -6.75, 11.76], [0.0, -5.68, 13.17], [-4.6, -7.61, 13.53], [-4.6, -5.15, 13.88], [-0.0, -8.47, 15.31], [-0.01, -6.01, 15.61], [-4.6, -7.94, 16.02], [-4.62, -6.86, 17.55], [-6.09, -0.06, 17.68], [-0.06, -6.47, 18.06], [-5.07, -6.16, 31.25], [-2.01, -6.16, 30.83], [-0.98, -4.69, 28.23], [-6.09, -7.62, 28.53], [-5.07, -6.15, 25.59], [-2.0, -6.15, 25.59], [-0.93, -4.68, 22.81], [-6.05, -7.6, 22.98], [-4.77, -6.22, 20.2], [-1.75, -5.96, 20.16], [-0.98, -0.31, 31.25], [-4.05, -0.31, 30.83], [-3.02, -7.62, 28.23], [-2.0, -1.77, 28.53], [-0.98, -0.31, 25.59], [-4.05, -0.31, 25.59], [-3.01, -7.61, 22.95], [-2.07, -1.79, 23.0], [-1.14, -0.21, 20.47], [-4.27, -0.36, 20.4], [-3.03, -3.23, 31.25], [-6.1, -3.23, 30.83], [-5.07, -1.77, 28.23], [-4.05, -4.69, 28.53], [-3.03, -3.23, 25.59], [-6.1, -3.23, 25.59], [-5.13, -1.79, 22.96], [-4.01, -4.69, 22.99], [-3.0, -3.01, 20.19], [-6.06, -3.21, 20.18]], "largest_force_eV_per_A": 0.041}, "run_times": ["structure search with the learned potential PET-MAD and D3 (102 atoms): 131 s on 16 vCPUs (AMD EPYC).", "r²SCAN+rVV10 relaxation of a slab in our DFT code, 2 runs (30 to 102 atoms): 292 to 602 s each on 16 vCPUs (AMD EPYC, Intel Xeon).", "r²SCAN+rVV10 single point of a slab in our DFT code, 2 runs (30 to 102 atoms): 200 to 644 s each on 16 vCPUs (AMD EPYC, Intel Xeon).", "r²SCAN+rVV10 relaxation of a slab in our DFT code (72 atoms): 48 s on 16 vCPUs (AMD EPYC).", "r²SCAN+rVV10 single point of a slab in our DFT code (72 atoms): 31 s on 16 vCPUs (AMD EPYC)."]}